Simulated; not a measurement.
{"formula": "AgMo6Se4S4", "space_group": "P1", "property": "electric field gradients and quadrupole couplings", "method": {"name": "r²SCAN", "program": "dft", "known_error": "In our tests on 74 crystals, 83 quadrupole couplings of various elements lay typically 10% from the measured ones, and within 25% four times in five, though small ones can be far off."}, "notes": ["The gradients are for atoms at rest. Vzz is the tensor's principal value of largest size. A coupling is the size of eQVzz/h, for the isotope's tabulated quadrupole moment Q (Stone, IAEA, INDC(NDS)-0833, 2021). A site's number counts its element's sites in the structure's order."], "caution": "Some of these results are doubtful; see the notes after them.", "structure": {"cell": {"a": 6.689, "b": 6.644, "c": 6.721, "alpha": 91.88, "beta": 93.99, "gamma": 92.28}, "sites": [["Ag", "1a", 0, 0, 0], ["Mo", "1a", 0.2696, 0.4348, 0.4904], ["Mo", "1a", 0.4585, 0.1166, 0.6346], ["Mo", "1a", 0.4953, 0.472, 0.8509], ["Mo", "1a", 0.5942, 0.2907, 0.3149], ["Mo", "1a", 0.6339, 0.6369, 0.5373], ["Mo", "1a", 0.8205, 0.3245, 0.6822], ["Se", "1a", 0.2603, 0.1029, 0.2923], ["Se", "1a", 0.4184, 0.6217, 0.206], ["Se", "1a", 0.7873, 0.9999, 0.4699], ["Se", "1a", 0.8369, 0.6503, 0.8839], ["S", "1a", 0.1848, 0.2743, 0.7995], ["S", "1a", 0.327, 0.7505, 0.6875], ["S", "1a", 0.6507, 0.1575, 0.9573], ["S", "1a", 0.9095, 0.4804, 0.3718]], "relaxed_in": "r²SCAN", "starting_structure": "a calculated one from the Alexandria database"}, "values": {"sites": {"Ag": {"Vzz_1e21_V_per_m2": 6.34, "asymmetry": 0.69}, "Mo1": {"Vzz_1e21_V_per_m2": 3.88, "asymmetry": 0.3, "isotope": "95Mo", "quadrupole_coupling_size_MHz": 2.06, "highest_NQR_line_MHz": 0.609}, "Mo2": {"Vzz_1e21_V_per_m2": -1.67, "asymmetry": 0.57, "isotope": "95Mo", "quadrupole_coupling_size_MHz": 0.889, "highest_NQR_line_MHz": 0.253}, "Mo3": {"Vzz_1e21_V_per_m2": -2.37, "asymmetry": 0.98, "isotope": "95Mo", "quadrupole_coupling_size_MHz": 1.26, "highest_NQR_line_MHz": 0.335}, "Mo4": {"Vzz_1e21_V_per_m2": 4.55, "asymmetry": 0.51, "isotope": "95Mo", "quadrupole_coupling_size_MHz": 2.42, "highest_NQR_line_MHz": 0.694}, "Mo5": {"Vzz_1e21_V_per_m2": 1.66, "asymmetry": 0.71, "isotope": "95Mo", "quadrupole_coupling_size_MHz": 0.882, "highest_NQR_line_MHz": 0.245}, "Mo6": {"Vzz_1e21_V_per_m2": 4.07, "asymmetry": 0.71, "isotope": "95Mo", "quadrupole_coupling_size_MHz": 2.17, "highest_NQR_line_MHz": 0.601}, "Se1": {"Vzz_1e21_V_per_m2": -5.32, "asymmetry": 1.0}, "Se2": {"Vzz_1e21_V_per_m2": -9.47, "asymmetry": 0.49}, "Se3": {"Vzz_1e21_V_per_m2": -8.04, "asymmetry": 0.5}, "Se4": {"Vzz_1e21_V_per_m2": -6.58, "asymmetry": 0.26}, "S1": {"Vzz_1e21_V_per_m2": -4.28, "asymmetry": 0.72, "Vzz_axis": "at 55° to its shortest bond (to Mo)", "isotope": "33S", "quadrupole_coupling_size_MHz": 7.19, "highest_NQR_line_MHz": 3.89}, "S2": {"Vzz_1e21_V_per_m2": -3.58, "asymmetry": 0.86, "Vzz_axis": "at 51° to its shortest bond (to Mo)", "isotope": "33S", "quadrupole_coupling_size_MHz": 6.01, "highest_NQR_line_MHz": 3.35}, "S3": {"Vzz_1e21_V_per_m2": -3.8, "asymmetry": 0.38, "Vzz_axis": "at 59° to its shortest bond (to Mo)", "isotope": "33S", "quadrupole_coupling_size_MHz": 6.37, "highest_NQR_line_MHz": 3.26}, "S4": {"Vzz_1e21_V_per_m2": -3.35, "asymmetry": 0.22, "Vzz_axis": "at 50° to its shortest bond (to Mo)", "isotope": "33S", "quadrupole_coupling_size_MHz": 5.62, "highest_NQR_line_MHz": 2.83}}}, "ground_state": {"method": "r²SCAN", "program": "dft", "energy_above_hull_meV_per_atom": 45, "magnetic_order": "none"}, "notes_on_the_results": {"notes": ["By Löwdin's projections, S1's p orbital along the axis of Vzz holds 1.56 electrons, and the two across it 1.48 each on average; S2's p orbital along the axis of Vzz holds 1.56 electrons, and the two across it 1.48 each on average; S3's p orbital along the axis of Vzz holds 1.57 electrons, and the two across it 1.49 each on average. These counts move charge from anions to cations, so they compare only between sites with like neighbours, and to about 0.03 electron. In our tests an imbalance of under 0.2 electron followed the gradient poorly.", "At Ag, Mo1, Mo2, Mo3, Mo4, Mo5, Mo6, Se1, Se2, Se3 and Se4, a coarser mesh of k-points may change the gradient by up to a quarter, or by 0.04 × 10²¹ V/m² where it is small.", "Where the asymmetry is near 1, Vzz's sign and axis say little."]}, "run_times": {"this_property": ["r²SCAN single point with electric field gradients, 2 runs (15 atoms): 29 s (320 k-points) and 64 s (660 k-points) on 16 vCPUs (AMD EPYC).", "r²SCAN single point (15 atoms, 320 k-points): 93 s on 16 vCPUs (Intel Xeon).", "Together these used 50 vCPU-minutes."]}}